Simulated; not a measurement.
{"layers_of": "SiCl", "formula": "SiCl", "series": "Only the coverage changes.", "face": "tetragonal MoSi₂(110)", "about": "Part of a network of reactions for the thermal atomic layer deposition of MoSi2 on itself. The slab was cut from the crystal at rev-vdW-DF2's lattice (a = 3.215, c = 7.867 Å), and is 6.8 Å thick, with its lowest 50% of atoms held and Mo and Si outermost. In rev-vdW-DF2 its surface energy is 8% above that of the lowest face that was tried, (112), at chemical potentials midway between those of the film's equilibria with its two neighbouring solids. In rev-vdW-DF2's tests of this slab with Cl, CO and an adatom, a finer k-mesh than the energies' moved an energy of adsorption by up to 0.005 eV (0.2%), a wider cell (where the site was the same) by 0.007 eV (0.3%), and more held layers by 0.04 eV (2.1%), where the percentages are of those energies' mean size. The film is taken to be this form of the crystal, though it may grow in another, or be amorphous.", "method": "Plane-wave PAW DFT in our DFT code. rev-vdW-DF2 made the structures and vibrations, from starts that learned potentials proposed, and r²SCAN+rVV10, optB88-vdW and RPBE are single points on those structures. optB88-vdW is close kin to rev-vdW-DF2, so their agreement shows little. RPBE has no dispersion, so it binds large fragments too weakly, to the slab and to each other. A star marks what is adsorbed. Energies are electronic, with no zero-point energy unless they say so. PET-MAD ran with D3 dispersion. The slab is Mo28Si56, with its lowest 42 atoms held, in a cell of 1.25 nm² by 25 Å, with a dipole correction. Its k-mesh is 2×2 shifted for structures and 3×3 for energies, which are extrapolated from a Gaussian smearing of 0.2 eV. Each energy had a search for lower electronic states. rev-vdW-DF2's also tested for a magnet, and the other methods have spin only where it found one. Each layer is the lowest that was found with every copy whole and touching the slab, and with no atom of the slab over about 1.8 Å from its site. It has to repeat with the cell, so an order that doesn't fit is missed. Copies may not come within bonding distance, of about 1.25 single bonds, except by metal, Si or B atoms, or as bare P. Nothing here tests a layer against breaking up, or against a compound of the film.", "known_errors": ["Against 9 binding energies of H, O and small molecules on Ru, Rh and Ir, derived from measurements, the mean absolute error was 0.33 eV (29% of the mean size) in rev-vdW-DF2, 0.49 (43%) in r²SCAN+rVV10, 0.33 (29%) in optB88-vdW and 0.29 (25%) in RPBE. In rev-vdW-DF2, all of them were too strong. RPBE's error is mostly that of NH₃ and two alkanes, which it binds too weakly or not at all. In rev-vdW-DF2, 7 differences between them of over 0.2 eV (0.61 on average) were 25% off, and 100% had the right sign. So rev-vdW-DF2 missed our pass mark (0.2 eV and 25%, with differences under 50% off and 85% right in sign). Trends between faces are barely tested. No measured case had a halogen, a precursor or a large ligand, or was on Mo or a compound.", "Against the 7 densest layers seen in vacuum on Ru and Rh, the mean absolute error was 0.10 of a layer (17% of the mean size) in rev-vdW-DF2, 0.14 (23%) in r²SCAN+rVV10, 0.10 (17%) in optB88-vdW and 0.08 (14%) in RPBE. Ours end where one more molecule binds by under 30 kT, partly at assumed temperatures, and Cl's and Br's were 56% and 31% too dense in rev-vdW-DF2, though slow sticking may limit the measured ones. Against 2 measured falls of binding with coverage on Ru, the mean absolute error was 0.18 eV (41% of the mean size) in rev-vdW-DF2, 0.15 (34%) in r²SCAN+rVV10, 0.18 (40%) in optB88-vdW and 0.07 (16%) in RPBE. So rev-vdW-DF2 met our pass mark (20% in the layers, and 0.2 eV and 50% in the falls). No measured case was of a large ligand, or on Mo or a compound.", "For 42 random fragments and faces, a search twice as long from another seed differed by 0.010 eV a copy on average over 216 counts (4% of their mean change with coverage), and 0.24 at worst, where no atom of the slab had moved by over 0.8 Å. Where one had, it was 0.037 eV a copy on average over 69 counts (11% of their mean change with coverage), and 0.23 at worst.", "In 54 random cases with no spin in the narrower cells, VASP's r²SCAN+rVV10 gave the changes in a copy's mean energy with coverage within 0.011 eV of this program's on average (2.4% of their mean size), and 0.05 eV at worst."], "search": "At each count the learned potential PET-MAD began 64 to 112 relaxations, of ordered and random arrangements and of changes to the lowest. Another learned potential also ranked the lowest, with short anneals. DFT relaxed up to 5 of each count, and a lower one may exist.", "reaction": "SiH4(g) + HCl(g) → SiCl* + 2.5 H2(g)", "how_to_read": "A further copy's energy is the mean for those added since the row before. Structures have z from the clean slab's highest atom. Only the last listed copy vibrates, with everything else still, and it needn't be a typical one.", "clean_face_in_rev-vdW-DF2": {"sides_Å": [[12.02, 0.0], [-6.0, 10.42]], "repeats_of_its_smallest_cell": 7, "work_function_eV": 4.45, "highest_atoms_Å": "Si -1.30 7.20 -2.26; Si -4.73 10.17 -2.26; Si 2.13 4.22 -2.26; Si 2.99 8.68 -2.26; Si 5.56 1.24 -2.26; Si 6.42 5.71 -2.26; Si 9.86 2.73 -2.26; Si 0.45 9.17 -2.26; Si 3.02 1.73 -2.26; Si 3.88 6.20 -2.26; Si 10.75 0.25 -2.26; Si 7.31 3.22 -2.26; Si -3.84 7.69 -2.26; Si -0.41 4.71 -2.26; Mo -2.14 9.67 -2.31; Mo 0.43 2.23 -2.31; Mo 1.29 6.70 -2.31; Mo 8.16 0.74 -2.31; Mo 4.72 3.72 -2.31; Mo 5.58 8.19 -2.31; Mo -3.00 5.21 -2.31; Si -0.90 9.43 0.00; Si 1.68 1.99 0.00; Si 2.54 6.45 0.00; Si 9.40 0.50 0.00; Si 5.97 3.48 0.00; Si 6.83 7.94 0.00; Si -1.76 4.97 0.00; Si 0.04 6.94 0.00; Si -3.39 9.92 0.00; Si 3.48 3.96 0.00; Si 4.34 8.43 0.00; Si 6.91 0.99 0.00; Si 7.77 5.45 0.00; Si -0.82 2.48 0.00; Mo -2.57 7.44 -0.11; Mo 0.00 0.00 -0.11; Mo 0.86 4.46 -0.11; Mo 1.72 8.93 -0.11; Mo 4.29 1.49 -0.11; Mo 5.15 5.95 -0.11; Mo 8.59 2.98 -0.11"}, "layers": [{"copies": 1, "per_nm²": 0.8, "each_further_copy_eV": {"rev-vdW-DF2": -1.57, "r²SCAN+rVV10": -1.62, "optB88-vdW": -1.51, "RPBE": -1.12, "range": "0.50 eV, 34% of their mean size (0.11 eV without RPBE)", "signs": "agree"}, "in_rev-vdW-DF2": {"copies_by_their_bonds": {"Si to 2 Mo and 2 Si": 1}, "bonds_to_the_slab_Å": {"Si–Mo": "2.83 to 2.84", "Si–Si": "2.26"}, "mean_bader_charge_e": -0.37, "work_function_eV": 4.76, "largest_move_of_a_slab_atom_Å": 0.24, "the_last_copy's_wavenumbers_cm-1": "49 50 96 208 336 573", "structure_Å": "Si -2.14 9.68 1.67; Cl -2.15 9.67 3.74"}}, {"copies": 4, "per_nm²": 3.2, "each_further_copy_eV": {"rev-vdW-DF2": -1.6, "r²SCAN+rVV10": -1.53, "optB88-vdW": -1.5, "RPBE": -0.94, "range": "0.66 eV, 47% of their mean size (0.10 eV without RPBE)", "signs": "agree"}, "mean_of_all_copies_eV": {"rev-vdW-DF2": -1.59, "r²SCAN+rVV10": -1.55, "optB88-vdW": -1.5, "RPBE": -0.99}, "in_rev-vdW-DF2": {"copies_by_their_bonds": {"Cl to 1 Mo; Si to 1 Mo and 2 Si": 2, "Si to 1 Mo and 1 Si": 1, "Si to 1 Mo and 2 Si": 1}, "bonds_to_the_slab_Å": {"Cl–Mo": "2.59 to 2.66", "Si–Mo": "2.44 to 2.78", "Si–Si": "2.37 to 2.93"}, "to_the_nearest_other_copy_Å": "2.41 to 2.48", "contacts_of_bonding_length_between_copies": {"Si–Si": 3}, "mean_bader_charge_e": -0.18, "work_function_eV": 5.16, "largest_move_of_a_slab_atom_Å": 0.18, "the_last_copy_is_bonded": "Cl to 1 Mo; Si to 1 Mo and 2 Si", "the_last_copy's_wavenumbers_cm-1": "52 96 167 251 289 316", "structure_Å": "Si 6.75 2.30 1.94; Cl 8.83 3.03 2.56; Si 1.26 3.35 2.04; Cl 0.14 2.95 3.75; Si 3.34 2.14 2.18; Cl 3.50 1.09 3.98; Si 4.91 3.96 1.94; Cl 5.41 6.13 2.62"}}, {"copies": 7, "per_nm²": 5.6, "each_further_copy_eV": {"rev-vdW-DF2": -1.62, "r²SCAN+rVV10": -1.6, "optB88-vdW": -1.55, "RPBE": -0.95, "range": "0.67 eV, 47% of their mean size (0.07 eV without RPBE)", "signs": "agree"}, "mean_of_all_copies_eV": {"rev-vdW-DF2": -1.6, "r²SCAN+rVV10": -1.57, "optB88-vdW": -1.52, "RPBE": -0.97}, "in_rev-vdW-DF2": {"copies_by_their_bonds": {"Si to 1 Mo and 2 Si": 3, "Cl to 1 Mo; Si to 1 Mo and 2 Si": 2, "Si to 2 Mo and 2 Si": 1, "Si to 1 Mo and 1 Si": 1}, "bonds_to_the_slab_Å": {"Cl–Mo": "2.59 to 2.63", "Si–Mo": "2.44 to 2.97", "Si–Si": "2.33 to 2.91"}, "to_the_nearest_other_copy_Å": "2.33 to 2.44", "contacts_of_bonding_length_between_copies": {"Si–Si": 4}, "mean_bader_charge_e": -0.12, "work_function_eV": 5.36, "largest_move_of_a_slab_atom_Å": 0.31, "the_last_copy_is_bonded": "Si to 1 Mo and 2 Si", "the_last_copy's_wavenumbers_cm-1": "50 79 181 184 332 526", "structure_Å": "Si 1.19 6.88 1.73; Cl 2.00 6.55 3.62; Si -0.90 8.07 1.90; Cl -2.99 7.45 2.56; Si 3.38 2.11 2.17; Cl 3.50 1.03 3.96; Si 4.91 3.99 1.99; Cl 5.40 6.21 2.52; Si 1.32 3.33 2.03; Cl 0.11 3.08 3.70; Si 2.71 9.77 2.02; Cl 1.71 10.47 3.71; Si 5.05 9.88 2.07; Cl 5.86 9.65 3.97"}}, {"copies": 9, "per_nm²": 7.2, "each_further_copy_eV": {"rev-vdW-DF2": -1.37, "r²SCAN+rVV10": -1.39, "optB88-vdW": -1.32, "RPBE": -0.8, "range": "0.59 eV, 48% of their mean size (0.07 eV without RPBE)", "signs": "agree"}, "mean_of_all_copies_eV": {"rev-vdW-DF2": -1.55, "r²SCAN+rVV10": -1.53, "optB88-vdW": -1.48, "RPBE": -0.93}, "in_rev-vdW-DF2": {"copies_by_their_bonds": {"Si to 1 Mo and 2 Si": 6, "Si to 2 Mo and 2 Si": 2, "Si to 1 Mo and 1 Si": 1}, "bonds_to_the_slab_Å": {"Si–Mo": "2.39 to 2.94", "Si–Si": "2.26 to 2.92"}, "to_the_nearest_other_copy_Å": "2.35 to 3.56", "contacts_of_bonding_length_between_copies": {"Si–Si": 6}, "mean_bader_charge_e": -0.09, "work_function_eV": 5.45, "largest_move_of_a_slab_atom_Å": 0.25, "the_last_copy_is_bonded": "Si to 2 Mo and 2 Si", "the_last_copy's_wavenumbers_cm-1": "64 80 114 226 323 596", "structure_Å": "Si 4.62 2.81 2.11; Cl 5.79 2.11 3.69; Si 4.84 9.96 2.15; Cl 5.74 9.48 3.96; Si 2.60 9.26 2.09; Cl 1.84 9.23 4.01; Si 8.96 5.14 1.71; Cl 8.72 5.58 3.70; Si 4.21 5.17 2.23; Cl 4.78 5.96 4.08; Si 0.11 1.80 1.83; Cl 1.35 2.08 3.50; Si 1.84 5.16 2.02; Cl 0.73 5.80 3.66; Si 9.72 2.03 2.15; Cl 9.23 2.23 4.16; Si -2.14 9.79 1.68; Cl -2.22 9.55 3.71"}}, {"copies": 10, "per_nm²": 8.0, "each_further_copy_eV": {"rev-vdW-DF2": -1.21, "r²SCAN+rVV10": -0.94, "optB88-vdW": -1.12, "RPBE": 0.16, "range": "1.37 eV, 160% of their mean size (0.27 eV without RPBE)", "signs": "differ, but only by RPBE's"}, "mean_of_all_copies_eV": {"rev-vdW-DF2": -1.52, "r²SCAN+rVV10": -1.47, "optB88-vdW": -1.44, "RPBE": -0.82}, "in_rev-vdW-DF2": {"copies_by_their_bonds": {"Si to 1 Mo and 2 Si": 6, "Si to 1 Mo and 1 Si": 3, "Si to 1 Mo": 1}, "bonds_to_the_slab_Å": {"Si–Mo": "2.35 to 2.87", "Si–Si": "2.38 to 2.91"}, "to_the_nearest_other_copy_Å": "2.25 to 2.37", "contacts_of_bonding_length_between_copies": {"Si–Si": 8, "Cl–Si": 1}, "mean_bader_charge_e": -0.03, "work_function_eV": 5.38, "largest_move_of_a_slab_atom_Å": 0.17, "the_last_copy_is_bonded": "Si to 1 Mo and 2 Si", "the_last_copy's_wavenumbers_cm-1": "83 125 165 203 333 521", "structure_Å": "Si 7.83 4.15 1.98; Cl 8.94 4.47 3.75; Si 5.79 5.20 2.06; Cl 5.20 5.41 4.04; Si -0.62 1.41 2.42; Cl -0.55 1.02 4.52; Si 3.44 0.95 2.12; Cl 4.39 0.58 3.92; Si -4.66 10.26 2.11; Cl -4.83 8.65 3.42; Si 9.10 1.67 1.97; Cl 7.75 1.18 3.51; Si 0.84 3.23 2.17; Cl 2.45 3.36 3.55; Si 2.16 8.35 2.19; Cl 3.80 8.72 3.39; Si 0.04 5.47 2.07; Cl 1.56 6.60 3.46; Si -1.78 6.90 2.11; Cl -1.69 7.67 4.04"}}, {"copies": 11, "per_nm²": 8.8, "each_further_copy_eV": {"rev-vdW-DF2": 0.38, "r²SCAN+rVV10": 0.26, "optB88-vdW": 0.55, "RPBE": 1.2, "range": "0.94 eV, 157% of their mean size (0.29 eV without RPBE)", "signs": "agree"}, "mean_of_all_copies_eV": {"rev-vdW-DF2": -1.34, "r²SCAN+rVV10": -1.32, "optB88-vdW": -1.26, "RPBE": -0.64}, "in_rev-vdW-DF2": {"copies_by_their_bonds": {"Si to 1 Mo and 1 Si": 6, "Si to 1 Mo and 2 Si": 3, "Si to 2 Mo and 2 Si": 2}, "bonds_to_the_slab_Å": {"Si–Mo": "2.44 to 2.94", "Si–Si": "2.25 to 2.87"}, "to_the_nearest_other_copy_Å": "2.23 to 3.33", "contacts_of_bonding_length_between_copies": {"Si–Si": 9, "Cl–Si": 2}, "mean_bader_charge_e": -0.06, "work_function_eV": 5.48, "largest_move_of_a_slab_atom_Å": 0.27, "the_last_copy_is_bonded": "Si to 1 Mo and 2 Si", "the_last_copy's_wavenumbers_cm-1": "109 131 182 216 311 566", "structure_Å": "Si 4.31 2.89 2.24; Cl 3.91 2.36 4.22; Si 5.27 9.27 2.02; Cl 6.28 8.34 3.54; Si 2.91 9.75 2.18; Cl 2.60 8.65 4.07; Si 8.95 5.22 1.72; Cl 8.70 5.60 3.72; Si 6.51 2.23 1.82; Cl 6.64 0.69 3.33; Si 1.35 7.52 2.04; Cl -0.51 7.81 3.42; Si 4.21 5.28 2.20; Cl 4.81 5.65 4.18; Si -0.27 1.21 2.08; Cl 0.87 1.67 3.70; Si 1.77 5.25 2.27; Cl 1.08 4.87 4.21; Si 9.48 1.79 2.31; Cl 9.34 2.38 4.31; Si -1.98 8.65 1.97; Cl -2.90 9.75 3.42"}}], "denser_layers": "With 12 copies PET-MAD's relaxations left no such layer: a copy broke up (31 starts); a copy rose out of contact with the slab (1 start). DFT didn't try that count. So the last row is where the search ended, and a real layer may saturate before or after it.", "lower_structures": ["In rev-vdW-DF2, with 11 in the cell, a start in which a copy broke up ended 0.45 eV a cell lower, so that layer is at best metastable."], "whether_the_methods_agree_on_further_copies": {"margin_eV": 0.05, "on_each_member's_sign": {"agree": 5, "disagree": 1}, "on_each_pair's_order": {"agree": 12, "disagree": 0, "too_close_to_tell": 3}}, "run_times": ["a search for a fragment's layers with the learned potential PET-MAD (112 atoms): 2,830 s on 16 vCPUs (Intel Xeon).", "anneals by molecular dynamics, and relaxations with a learned potential, and not DFT, 6 runs (86 to 106 atoms): 84 to 133 s each on one shared H100.", "relaxations with a learned potential, and not DFT, 6 runs (86 to 106 atoms): 2 s each on one shared H100.", "rev-vdW-DF2 relaxation of a slab in our DFT code, 27 runs (84 to 106 atoms): 23 to 453 s each on 16 vCPUs (AMD EPYC, Intel Xeon).", "rev-vdW-DF2 single point on a slab in our DFT code, with a search for lower electronic states, 8 runs (84 to 106 atoms): 23 to 748 s each on 16 vCPUs (AMD EPYC, Intel Xeon).", "r²SCAN+rVV10 single point on a slab in our DFT code, with a search for lower electronic states, 7 runs (84 to 106 atoms): 89 to 465 s each on 16 vCPUs (AMD EPYC, Intel Xeon).", "optB88-vdW single point on a slab in our DFT code, with a search for lower electronic states, 7 runs (84 to 106 atoms): 34 to 165 s each on 16 vCPUs (AMD EPYC, Intel Xeon).", "RPBE single point on a slab in our DFT code, with a search for lower electronic states, 7 runs (84 to 106 atoms): 35 to 81 s each on 16 vCPUs (AMD EPYC, Intel Xeon).", "rev-vdW-DF2 force constants of an adsorbate by finite differences in our DFT code, 6 runs (86 to 106 atoms): 250 to 596 s each on 16 vCPUs (AMD EPYC, Intel Xeon)."]}